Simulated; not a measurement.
{"formula": "HgAs2", "space_group": "C2/m", "property": "surface energy and work function", "of": {"face": "(1 0 -1)", "terminations": ["Hg, with As at 0.51 Å beneath it as cut", "As, with As at 1.18 Å beneath it as cut"]}, "method": {"name": "r²SCAN+rVV10 on a slab", "program": "dft", "known_error": "In our r²SCAN tests, work functions were 0.2 eV too low on average and up to 0.7 (37 faces of 16 crystals), and five elements' mean surface energies within 21% of measurement; compounds' are untested."}, "notes": ["The surface stress is rough: in our test on one face of a metal, it went from 0.8 to 1.9 N/m with the mesh and the thickness.", "Layers, chains or molecules can stay where the learned potential left them, with forces under the limit, so the outer atoms' moves are unsure.", "The cut breaks 2.7 Hg–As (2.59 Å) bonds per nm², besides 8.2 Hg–As (3.37 Å) contacts, for the two new faces together.", "The slab's two sides differ, so its energy and stress are their means, and any pair of numbers is in the order of the terminations.", "The slab is bare and stoichiometric. A learned potential (PET-OMat) chose its cut and starting positions, from which r²SCAN+rVV10 relaxed it, with its middle held. A reconstruction may have been missed, and no other thickness was tried.", "The values leave out spin–orbit coupling."], "structure": {"cell": {"a": 11.169, "b": 3.526, "c": 4.383, "beta": 112.46}, "sites": [["Hg", "2a", 0, 0, 0], ["As", "4i", 0.1919, 0, 0.8076]], "relaxed_in": "r²SCAN+rVV10", "starting_structure": "a calculated one from the Alexandria database", "slab": {"atoms": 21, "thickness_A": 15.3, "surface_cell": {"a": 3.53, "b": 10.32, "gamma": 90.0}}}, "values": {"mean_surface_energy_J_per_m2": 0.5, "work_function_eV": [4.63, 4.56], "mean_tensile_surface_stress_averaged_over_directions_N_per_m": -0.2, "outer_atoms_move_out_from_slab_middle_A": [{"Hg": -0.11}, {"As": -0.19}]}, "ground_state": {"method": "r²SCAN+rVV10", "program": "dft", "energy_above_hull_meV_per_atom": 55, "magnetic_order": "none"}, "notes_on_the_results": {"notes": ["Another cut of this face gives 0.5 J/m².", "The remaining notes are on the crystal's structure and ground state.", "Another structure of this formula, one built by analogy with a form of CdAs₂, in space group I4_122, lies 17 meV per atom below the crystal."]}, "run_times": {"this_property": ["The learned potential PET-OMat, first guess at the structure, which DFT may not use (3 atoms): 9 s on 4 vCPUs (Intel Xeon).", "The learned potential PET-OMat, screening and relaxations of candidate slabs, 2 runs (at most 112 atoms): 47 s (1 face) and 2.8 min (13 faces) on 16 vCPUs (AMD EPYC).", "r²SCAN+rVV10 relaxation in a fixed cell, 3 runs (cell with vacuum): from 29 s (12 atoms, 121 k-points, 5 steps) to 1.9 min (42 atoms, 22 k-points, 10 steps) on 16 vCPUs, summing to 3.7 min.", "r²SCAN+rVV10 single point, 6 runs: from 12 s (3 atoms, 16×16×16 k-mesh) to 60 s (42 atoms, 48 k-points, cell with vacuum) on 16 vCPUs, summing to 3.2 min.", "Together these used 2.8 vCPU-hours.", "These runs were for 3 cuts of its faces together."]}}